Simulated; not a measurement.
{"series": "On surfaces of GaF₃, SiCl₄ hands one Cl to a metal atom, and leaves with one of the surface's halogen atoms", "what_changes": "the face or the site", "about": "These values are gathered from the members' own records, and the series may have further members that aren't given here. A pair of members is compared in the methods that have both. The methods disagree on it if two put it in opposite orders, each by more than any stated margin, and it's otherwise too close to tell if one is within that margin. Signs are counted likewise. A percentage is null where the mean size is within the margin. Agreement between methods doesn't show that they're right.", "quantities": [{"quantity": "the barrier from the lowest earlier minimum on the surface to the saddle, in eV", "methods_and_checks": ["A model of a step in thermal atomic layer etching. Materials and reagents are varied systematically, so this pair needn't be a known or workable etch. A star marks what is bound to the surface. Each gas is the one written molecule, though some would condense or form dimers, as those of Al and Ga do strongly. Plane-wave PAW DFT on slabs in the DFT code, with no zero-point terms. A learned potential proposed the structures, r²SCAN+rVV10 converged them, and any other method is a single point on those. This sort missed our check against the temperatures at which chlorosilanes begin to exchange Cl for F on fluoride powders, which tests only an order. Over 14 cases, the path's highest point over the free reagent in r²SCAN+rVV10 put 16 of 22 like pairs (73%) in the measured order, where the mark was 75% and chance gives 50%. No other reagent or sort of surface was tested. Si(CH₃)₄, which doesn't react, lay above SiCl₄ on 5 of the 5 fluorides that have both values, where the mark was 5 of 6. No single step's measured barrier was found. RPBE has no dispersion term, so can put a state that dispersion binds, as it does a large adsorbed molecule, far too high. The methods' agreement is therefore also counted without it. A search with twice the effort and another seed led DFT to a highest saddle or a product over 0.1 eV lower in 8 of 28 repeated cases (by up to 1.19 eV), and to another sort of outcome in 3. On bare oxides alone, it found a lower one in 4 of 7. "], "members": [{"member": "GaF₃(01-12) at its fivefold site", "note": "F* + SiCl₄ → Cl* + SiFCl₃. Si goes to a terminal F that isn't bonded to that Ga atom.", "r²SCAN+rVV10": 0.35, "HSE06-D3(BJ)": 0.36, "rev-vdW-DF2": 0.38, "RPBE": 0.7, "ωB97M-V": 0.34}, {"member": "GaF₃(01-12) with one added GaF₃ unit", "note": "F* + SiCl₄ → Cl* + SiFCl₃. Si goes to a bridging F of the same Ga atom. Its own record lists a doubt. It counts from the gas bound at another site.", "r²SCAN+rVV10": 0.76, "HSE06-D3(BJ)": 0.73, "rev-vdW-DF2": 0.68, "RPBE": 0.85, "ωB97M-V": 0.71}, {"member": "amorphous GaF₃", "note": "F* + SiCl₄ → Cl* + SiFCl₃. Si goes to a terminal F of the same Ga atom. Its own record lists a doubt.", "r²SCAN+rVV10": 0.38, "HSE06-D3(BJ)": 0.53, "rev-vdW-DF2": 0.42, "ωB97M-V": 0.42}]}, {"quantity": "the largest rise on the whole way from the reactants to the products, any desorption included, in eV", "methods_and_checks": ["A model of a step in thermal atomic layer etching. Materials and reagents are varied systematically, so this pair needn't be a known or workable etch. A star marks what is bound to the surface. Each gas is the one written molecule, though some would condense or form dimers, as those of Al and Ga do strongly. Plane-wave PAW DFT on slabs in the DFT code, with no zero-point terms. A learned potential proposed the structures, r²SCAN+rVV10 converged them, and any other method is a single point on those. This sort missed our check against the temperatures at which chlorosilanes begin to exchange Cl for F on fluoride powders, which tests only an order. Over 14 cases, the path's highest point over the free reagent in r²SCAN+rVV10 put 16 of 22 like pairs (73%) in the measured order, where the mark was 75% and chance gives 50%. No other reagent or sort of surface was tested. Si(CH₃)₄, which doesn't react, lay above SiCl₄ on 5 of the 5 fluorides that have both values, where the mark was 5 of 6. No single step's measured barrier was found. RPBE has no dispersion term, so can put a state that dispersion binds, as it does a large adsorbed molecule, far too high. The methods' agreement is therefore also counted without it. A search with twice the effort and another seed led DFT to a highest saddle or a product over 0.1 eV lower in 8 of 28 repeated cases (by up to 1.19 eV), and to another sort of outcome in 3. On bare oxides alone, it found a lower one in 4 of 7. "], "members": [{"member": "GaF₃(01-12) at its fivefold site", "note": "F* + SiCl₄ → Cl* + SiFCl₃. Si goes to a terminal F that isn't bonded to that Ga atom. In r²SCAN+rVV10 it is the leaving molecule's desorption (with any later settling of the surface), after the exchange, from the most strongly bound state that a separate search found, into which no path was calculated. Along the path alone it's 0.54 eV.", "r²SCAN+rVV10": 1.01, "HSE06-D3(BJ)": 0.88, "rev-vdW-DF2": 0.74, "RPBE": 1.13, "ωB97M-V": 0.97}, {"member": "GaF₃(01-12) with one added GaF₃ unit", "note": "F* + SiCl₄ → Cl* + SiFCl₃. Si goes to a bridging F of the same Ga atom. A rearrangement probably hides the desorption's cost, so it may be far too low. Its own record lists a doubt. It counts from the gas bound at another site.", "r²SCAN+rVV10": 0.76, "HSE06-D3(BJ)": 0.73, "rev-vdW-DF2": 0.68, "RPBE": 1.31, "ωB97M-V": 0.71}, {"member": "amorphous GaF₃", "note": "F* + SiCl₄ → Cl* + SiFCl₃. Si goes to a terminal F of the same Ga atom. Its own record lists a doubt. ", "HSE06-D3(BJ)": 0.53, "rev-vdW-DF2": 0.42, "RPBE": 0.73, "ωB97M-V": 0.43}]}, {"quantity": "the saddle's energy from the gas, in eV", "methods_and_checks": ["A model of a step in thermal atomic layer etching. Materials and reagents are varied systematically, so this pair needn't be a known or workable etch. A star marks what is bound to the surface. Each gas is the one written molecule, though some would condense or form dimers, as those of Al and Ga do strongly. Plane-wave PAW DFT on slabs in the DFT code, with no zero-point terms. A learned potential proposed the structures, r²SCAN+rVV10 converged them, and any other method is a single point on those. This sort missed our check against the temperatures at which chlorosilanes begin to exchange Cl for F on fluoride powders, which tests only an order. Over 14 cases, the path's highest point over the free reagent in r²SCAN+rVV10 put 16 of 22 like pairs (73%) in the measured order, where the mark was 75% and chance gives 50%. No other reagent or sort of surface was tested. Si(CH₃)₄, which doesn't react, lay above SiCl₄ on 5 of the 5 fluorides that have both values, where the mark was 5 of 6. No single step's measured barrier was found. RPBE has no dispersion term, so can put a state that dispersion binds, as it does a large adsorbed molecule, far too high. The methods' agreement is therefore also counted without it. A search with twice the effort and another seed led DFT to a highest saddle or a product over 0.1 eV lower in 8 of 28 repeated cases (by up to 1.19 eV), and to another sort of outcome in 3. On bare oxides alone, it found a lower one in 4 of 7. "], "members": [{"member": "GaF₃(01-12) at its fivefold site", "note": "F* + SiCl₄ → Cl* + SiFCl₃. Si goes to a terminal F that isn't bonded to that Ga atom.", "r²SCAN+rVV10": -0.39, "HSE06-D3(BJ)": -0.27, "rev-vdW-DF2": -0.15, "RPBE": 1.13, "ωB97M-V": -0.35}, {"member": "GaF₃(01-12) with one added GaF₃ unit", "note": "F* + SiCl₄ → Cl* + SiFCl₃. Si goes to a bridging F of the same Ga atom. Its own record lists a doubt.", "r²SCAN+rVV10": 0.04, "HSE06-D3(BJ)": 0.11, "rev-vdW-DF2": 0.16, "RPBE": 1.31, "ωB97M-V": 0.05}, {"member": "amorphous GaF₃", "note": "F* + SiCl₄ → Cl* + SiFCl₃. Si goes to a terminal F of the same Ga atom. Its own record lists a doubt.", "r²SCAN+rVV10": -0.14, "HSE06-D3(BJ)": -0.05, "rev-vdW-DF2": -0.01, "RPBE": 0.73, "ωB97M-V": -0.1}], "agreement": {"margin": 0.03, "all methods but RPBE": {"on_each_member's_sign": {"agree": 2, "disagree": 0, "too_close_to_tell": 1}, "on_each_pair's_order": {"agree": 3, "disagree": 0}}, "all methods": {"on_each_member's_sign": {"agree": 1, "disagree": 2}, "on_each_pair's_order": {"agree": 2, "disagree": 1}}, "HSE06-D3(BJ) against r²SCAN+rVV10": {"on_each_member's_sign": {"agree": 3, "disagree": 0}, "on_each_pair's_order": {"agree": 3, "disagree": 0}, "mean_difference": 0.0933, "mean_absolute_difference_as_percent_of_the_mean_size": 49.1, "mean_absolute_difference_in_changes_between_members_as_percent_of_their_mean_size": 11.6}, "rev-vdW-DF2 against r²SCAN+rVV10": {"on_each_member's_sign": {"agree": 2, "disagree": 0, "too_close_to_tell": 1}, "on_each_pair's_order": {"agree": 3, "disagree": 0}, "mean_difference": 0.163, "mean_absolute_difference_as_percent_of_the_mean_size": 86.0, "mean_absolute_difference_in_changes_between_members_as_percent_of_their_mean_size": 27.9}, "ωB97M-V against r²SCAN+rVV10": {"on_each_member's_sign": {"agree": 3, "disagree": 0}, "on_each_pair's_order": {"agree": 3, "disagree": 0}, "mean_difference": 0.03, "mean_absolute_difference_as_percent_of_the_mean_size": 15.8, "mean_absolute_difference_in_changes_between_members_as_percent_of_their_mean_size": 7.0}, "RPBE against r²SCAN+rVV10": {"on_each_member's_sign": {"agree": 1, "disagree": 2}, "on_each_pair's_order": {"agree": 2, "disagree": 1}, "mean_difference": 1.22, "mean_absolute_difference_as_percent_of_the_mean_size": 642.1, "mean_absolute_difference_in_changes_between_members_as_percent_of_their_mean_size": 151.2}}}, {"quantity": "the adsorption energy, in eV", "methods_and_checks": ["A model of a step in thermal atomic layer etching. Materials and reagents are varied systematically, so this pair needn't be a known or workable etch. A star marks what is bound to the surface. Each gas is the one written molecule, though some would condense or form dimers, as those of Al and Ga do strongly. Plane-wave PAW DFT on slabs in the DFT code, with no zero-point terms. A learned potential proposed the structures, r²SCAN+rVV10 converged them, and any other method is a single point on those. This sort missed our check against the temperatures at which chlorosilanes begin to exchange Cl for F on fluoride powders, which tests only an order. Over 14 cases, the path's highest point over the free reagent in r²SCAN+rVV10 put 16 of 22 like pairs (73%) in the measured order, where the mark was 75% and chance gives 50%. No other reagent or sort of surface was tested. Si(CH₃)₄, which doesn't react, lay above SiCl₄ on 5 of the 5 fluorides that have both values, where the mark was 5 of 6. No single step's measured barrier was found. RPBE has no dispersion term, so can put a state that dispersion binds, as it does a large adsorbed molecule, far too high. The methods' agreement is therefore also counted without it. A search with twice the effort and another seed led DFT to a highest saddle or a product over 0.1 eV lower in 8 of 28 repeated cases (by up to 1.19 eV), and to another sort of outcome in 3. On bare oxides alone, it found a lower one in 4 of 7. "], "members": [{"member": "GaF₃(01-12) at its fivefold site", "note": "F* + SiCl₄ → Cl* + SiFCl₃.", "r²SCAN+rVV10": -0.74, "HSE06-D3(BJ)": -0.64, "rev-vdW-DF2": -0.54, "ωB97M-V": -0.69}, {"member": "GaF₃(01-12) with one added GaF₃ unit", "note": "F* + SiCl₄ → Cl* + SiFCl₃. Its own record lists a doubt.", "r²SCAN+rVV10": -0.71, "HSE06-D3(BJ)": -0.62, "rev-vdW-DF2": -0.52, "RPBE": 0.47, "ωB97M-V": -0.67}, {"member": "amorphous GaF₃", "note": "F* + SiCl₄ → Cl* + SiFCl₃. Its own record lists a doubt.", "r²SCAN+rVV10": -0.52, "HSE06-D3(BJ)": -0.58, "rev-vdW-DF2": -0.43, "RPBE": 0.3, "ωB97M-V": -0.52}]}, {"quantity": "the reaction energy, in eV", "methods_and_checks": ["A model of a step in thermal atomic layer etching. Materials and reagents are varied systematically, so this pair needn't be a known or workable etch. A star marks what is bound to the surface. Each gas is the one written molecule, though some would condense or form dimers, as those of Al and Ga do strongly. Plane-wave PAW DFT on slabs in the DFT code, with no zero-point terms. A learned potential proposed the structures, r²SCAN+rVV10 converged them, and any other method is a single point on those. This sort missed our check against the temperatures at which chlorosilanes begin to exchange Cl for F on fluoride powders, which tests only an order. Over 14 cases, the path's highest point over the free reagent in r²SCAN+rVV10 put 16 of 22 like pairs (73%) in the measured order, where the mark was 75% and chance gives 50%. No other reagent or sort of surface was tested. Si(CH₃)₄, which doesn't react, lay above SiCl₄ on 5 of the 5 fluorides that have both values, where the mark was 5 of 6. No single step's measured barrier was found. RPBE has no dispersion term, so can put a state that dispersion binds, as it does a large adsorbed molecule, far too high. The methods' agreement is therefore also counted without it. A search with twice the effort and another seed led DFT to a highest saddle or a product over 0.1 eV lower in 8 of 28 repeated cases (by up to 1.19 eV), and to another sort of outcome in 3. On bare oxides alone, it found a lower one in 4 of 7. "], "members": [{"member": "GaF₃(01-12) at its fivefold site", "note": "No reliable value was found."}, {"member": "GaF₃(01-12) with one added GaF₃ unit", "note": "F* + SiCl₄ → Cl* + SiFCl₃. The surface after is in the lowest form that was found with the ligand on that atom, and not the path's own. Its own record lists a doubt.", "r²SCAN+rVV10": -0.85, "rev-vdW-DF2": -0.82, "RPBE": -0.79, "HSE06-D3(BJ)": -0.85, "ωB97M-V": -0.88}, {"member": "amorphous GaF₃", "note": "F* + SiCl₄ → Cl* + SiFCl₃. Its own record lists a doubt.", "r²SCAN+rVV10": -0.9, "HSE06-D3(BJ)": -0.89, "rev-vdW-DF2": -0.86, "RPBE": -0.79, "ωB97M-V": -0.92}], "agreement": {"margin": 0.03, "all methods but RPBE": {"on_each_member's_sign": {"agree": 2, "disagree": 0}, "on_each_pair's_order": {"agree": 1, "disagree": 0}}, "all methods": {"on_each_member's_sign": {"agree": 2, "disagree": 0}, "on_each_pair's_order": {"agree": 0, "disagree": 0, "too_close_to_tell": 1}}, "rev-vdW-DF2 against r²SCAN+rVV10": {"on_each_member's_sign": {"agree": 2, "disagree": 0}, "on_each_pair's_order": {"agree": 1, "disagree": 0}, "mean_difference": 0.035, "mean_absolute_difference_as_percent_of_the_mean_size": 4.0, "mean_absolute_difference_in_changes_between_members_as_percent_of_their_mean_size": 20.0}, "HSE06-D3(BJ) against r²SCAN+rVV10": {"on_each_member's_sign": {"agree": 2, "disagree": 0}, "on_each_pair's_order": {"agree": 1, "disagree": 0}, "mean_difference": 0.005, "mean_absolute_difference_as_percent_of_the_mean_size": 0.6, "mean_absolute_difference_in_changes_between_members_as_percent_of_their_mean_size": 20.0}, "ωB97M-V against r²SCAN+rVV10": {"on_each_member's_sign": {"agree": 2, "disagree": 0}, "on_each_pair's_order": {"agree": 1, "disagree": 0}, "mean_difference": -0.025, "mean_absolute_difference_as_percent_of_the_mean_size": 2.9, "mean_absolute_difference_in_changes_between_members_as_percent_of_their_mean_size": 20.0}, "RPBE against r²SCAN+rVV10": {"on_each_member's_sign": {"agree": 2, "disagree": 0}, "on_each_pair's_order": {"agree": 0, "disagree": 0, "too_close_to_tell": 1}, "mean_difference": 0.085, "mean_absolute_difference_as_percent_of_the_mean_size": 9.7, "mean_absolute_difference_in_changes_between_members_as_percent_of_their_mean_size": 100.0}}}]}